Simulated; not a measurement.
{"formula": "Y3In5", "space_group": "Cmmm", "property": "relaxed structure and formation energy", "method": {"name": "r²SCAN", "program": "dft", "known_error": "On alloys and other crystals with few anions or none in our tests, it missed measured formation enthalpies by 0.05 eV per atom and volumes by 1.5% on average. Its competing phases and elements may have used any of our builds. Put on one zero, their energies agreed within 0.13 meV per atom in nine of ten, but about one magnetic run in fifty ended in another state."}, "notes": ["A learned potential took the relaxation's first steps, and DFT finished it. No distortion of lower symmetry was looked for, except any that an order of spins or orbitals brings, so the crystal may be unstable against one.", "The hull is built from a list of measured and predicted phases of these elements, in the same method. Most of those were relaxed by a learned potential and then loosely by DFT, which in a few left the potential's cell as it was.", "In our tests the cohesive energies of 22 transition metals missed by 0.4 eV per atom on average, and a compound carries its elements' errors in proportion.", "The states at the Fermi level are averaged over about 0.1 eV.", "A label such as Y1 counts that element's sites, in the structure's order.", "The formation energy is relative to hcp Y (ferromagnetic in r²SCAN, unlike the real metal; the moments lower that metal by about 40 meV per Y atom) and tetragonal In."], "values": {"formation_energy_eV_per_atom": -0.558, "energy_above_hull_meV_per_atom": 64, "cohesive_energy_eV_per_atom": 3.6, "band_gap_eV": 0.0, "states_at_fermi_level_per_eV_per_atom": 0.44, "unenhanced_sommerfeld_coefficient_mJ_per_K2_per_mol_of_atoms": 1.05, "density_g_per_cm3": 6.81, "volume_Å3_per_atom": 25.63, "magnetic_order": "none", "dimensions_of_bonding": 3, "is_polar": false, "nearest_neighbours_Å": {"Y–In": 3.19}, "neighbours": {"Y1": "8 In (4 at 3.19 and 4 at 3.29 Å) and 4 Y at 3.51 Å [cuboctahedron]", "Y2": "10 In at 3.19 to 3.36 Å and 2 Y at 3.51 Å [cuboctahedron]", "In1": "4 Y at 3.19 Å and 8 In (4 at 3.29 and 4 at 3.39 Å) [cuboctahedron]", "In2": "6 Y (2 at 3.29 and 4 at 3.30 Å) and 6 In (2 at 3.29 and 4 at 3.35 Å) [cuboctahedron]", "In3": "6 Y (2 at 3.19, 2 at 3.24 and 2 at 3.36 Å) and 6 In (4 at 3.35 and 2 at 3.39 Å) [cuboctahedron]"}, "lowest_mixture_of_other_formulas": [{"formula": "Y2In3", "space_group": "Fdd2", "share_of_atoms": 0.625, "formation_energy_eV_per_atom": -0.603, "structure_is_from": "Alexandria"}, {"formula": "YIn2", "space_group": "Cmmm", "share_of_atoms": 0.375, "formation_energy_eV_per_atom": -0.573, "structure_is_by_analogy": true}], "energy_above_that_mixture_meV_per_atom": 34}, "structure": {"cell": {"a": 9.139, "b": 9.472, "c": 4.737}, "sites": [["Y", "2a", 0, 0, 0], ["Y", "4j", 0, 0.274, 0.5], ["In", "2b", 0.5, 0, 0], ["In", "4e", 0.25, 0.25, 0], ["In", "4h", 0.2341, 0, 0.5]], "relaxed_in": "r²SCAN", "before_relaxation": {"source": "a calculated one from the Alexandria database", "space_group": "Cmmm", "cell": {"a": 9.129, "b": 9.492, "c": 4.796}, "sites": [["Y", "2a", 0, 0, 0], ["Y", "4j", 0, 0.274, 0.5], ["In", "2b", 0.5, 0, 0], ["In", "4e", 0.25, 0.25, 0], ["In", "4h", 0.2322, 0, 0.5]]}}, "notes_on_the_results": {"notes": ["The crystal lies 64 meV per atom above another structure of this formula, one from the Materials Project in space group Pnma. That structure has a formation energy of −0.621 eV per atom and 25.8 Å³ per atom, and is listed with 32 atoms in its primitive cell. On its own mesh of k-points, that structure's gap is zero in r²SCAN. The Materials Project or the COD lists a sample in that space group.", "No lower state came from starting with parallel or opposed spins."]}, "run_times": {"relaxation_and_ground_state": ["The learned potential PET-MAD, first guess at the structure, which DFT may not use (8 atoms): 9 s on 4 vCPUs (AMD EPYC).", "r²SCAN single point, 7 runs (8 atoms): from 11 s (160 k-points, light settings) to 33 s (448 k-points) on 4 vCPUs (Intel Xeon), summing to 2.6 min.", "r²SCAN single point, 4 runs (16 atoms, spin-polarised, light settings): from 13 s (80 k-points) to 18 s (96 k-points) on 16 vCPUs (Intel Xeon), summing to 62 s.", "r²SCAN relaxation, 2 runs (8 atoms, 4 steps): 9 s (180 k-points) and 13 s (448 k-points) on 16 vCPUs (Intel Xeon).", "r²SCAN single point with band energies (8 atoms, 216 k-points, bands at 189 k-points): 6 s on 16 vCPUs (AMD EPYC).", "Together these used 35 vCPU-minutes."]}}